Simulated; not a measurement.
{"formula": "BaCoOsO6", "space_group": "P312", "property": "lattice thermal conductivity", "of": {"temperature_K": 600}, "method": {"name": "the phonons' Boltzmann equation with three-phonon, four-phonon and isotope scattering but none by spins, and wave-like tunnelling between branches, on forces from r²SCAN+U", "program": "The DFT code, phono3py 4.13 and FourPhonon 1.3, with our own scripts for the force constants", "known_error": "In our test of r²SCAN near 300 K on 44 crystals that are bonded in three dimensions, it lay typically 13% above single crystals' measured values and 50% above polycrystals', and one in ten was off by a factor of 2. None of those was a metal or a magnet, or held hydrogen."}, "notes": ["The crystal is taken as perfectly ordered, and any mixing of its elements on one kind of site, as in a solid solution, would usually lower the conductivity, and greatly if their masses differ widely.", "The conductivity is a mean over directions, for the perfect lattice as it is at 0 K, whether or not that survives to this temperature.", "The force constants were fitted to the forces in 78 randomly displaced supercells, with Born charges found by perturbation theory with PBEsol+U, on the crystal as relaxed in that, with a U of 3.32 eV on Co and 2.5 eV on Os.", "The strongest bonds set the cubic forces' share, which says little of a loosely held atom.", "The carriers' medians are weighted by the heat that each mode carries, and that of the free path needn't be the product of the other two. These medians follow whichever modes still carry the heat, so more scattering can raise them.", "Branches are counted from the lowest at each wavevector.", "The phonons' mesh has 1,089 wavevectors, and a listed mode's share of the heat is that of all its equivalent wavevectors together. The modes nearest Γ also stand for the longer waves that the mesh misses, so their shares, and those of the lowest frequencies, depend on the mesh.", "Tunnelling between branches is in the conductivity, and is left out of the shares of the heat and of the medians.", "The heat capacity and the diffusivity too are the vibrations' alone.", "Wavevectors q are in the reciprocal axes of the conventional cell.", "The values leave out spin–orbit coupling.", "The remaining notes are on the crystal's structure and ground state.", "With spin–orbit coupling a gap in r²SCAN+U is usually too narrow, so it needn't be nearer the real one than the gap without.", "The magnetic orders were compared without spin–orbit coupling, which is strong on Os, and can change which is lowest.", "r²SCAN+U can choose the wrong magnetic order, or give one to a crystal that really has none."], "caution": "Some of these results are doubtful; see the notes after them.", "values": {"conductivity_W_per_m_K": 2.7, "conductivity_by_axis_W_per_m_K": {"a": 3.2, "b": 3.2, "c": 1.6}, "isotopically_pure_conductivity_W_per_m_K": 2.7, "conductivity_in_100_nm_grains_W_per_m_K": 2.3, "conductivity_by_axis_within_one_100_nm_grain_W_per_m_K": {"a": 2.8, "b": 2.8, "c": 1.3}, "frequency_below_which_heat_is_carried_in_100_nm_grains_cm-1": {"50%": 62, "90%": 229}, "percent_of_heat_by_the_lowest_three_branches_in_100_nm_grains": 65, "lattice_thermal_diffusivity_mm2_per_s": 1.0, "isochoric_heat_capacity_MJ_per_m3_K": 2.7, "heat_carriers": {"median_free_path_nm": 9.5, "median_speed_km_per_s": 2.5, "median_lifetime_ps": 3.9, "percent_of_heat_capacity_that_carries_half_the_heat": 2.2}, "frequency_below_which_heat_is_carried_cm-1": {"50%": 57, "90%": 190}, "percent_of_heat_by_frequency_cm-1": {"0 to 50": 40, "50 to 100": 35, "100 to 150": 10, "150 to 200": 5, "200 to 250": 2, "250 to 300": 2, "300 to 350": 1, "over 350": 4}, "percent_of_heat_by_branch": {"1": 23, "2": 23, "3": 25, "4": 3, "5": 4, "6": 9, "7 to 27": 14}, "modes_that_carry_the_most_heat": [{"branch": 3, "at": "q = (1/11, 0, 0)", "equivalent_wavevectors": 6, "frequency_cm-1": 39, "speed_km_per_s": 5.5, "lifetime_ps": 19, "percent_of_heat": 7.6}, {"branch": 3, "at": "q = (1/11, 0, 1/9)", "equivalent_wavevectors": 12, "frequency_cm-1": 46, "speed_km_per_s": 5.0, "lifetime_ps": 7.7, "percent_of_heat": 4.5}, {"branch": 2, "at": "q = (1/11, 0, 1/9)", "equivalent_wavevectors": 12, "frequency_cm-1": 25, "speed_km_per_s": 2.6, "lifetime_ps": 21, "percent_of_heat": 3.3}, {"branch": 3, "at": "q = (0, 0, 1/9)", "equivalent_wavevectors": 2, "frequency_cm-1": 27, "speed_km_per_s": 4.0, "lifetime_ps": 33, "percent_of_heat": 2.5}, {"branch": 1, "at": "q = (1/11, 0, 1/9)", "equivalent_wavevectors": 12, "frequency_cm-1": 23, "speed_km_per_s": 3.0, "lifetime_ps": 9.2, "percent_of_heat": 2.0}, {"branch": 3, "at": "q = (1/11, 0, 2/9)", "equivalent_wavevectors": 12, "frequency_cm-1": 59, "speed_km_per_s": 3.6, "lifetime_ps": 5.6, "percent_of_heat": 1.3}, {"branch": 3, "at": "q = (1/11, 1/11, 0)", "equivalent_wavevectors": 6, "frequency_cm-1": 64, "speed_km_per_s": 4.4, "lifetime_ps": 5.9, "percent_of_heat": 1.2}, {"branch": 2, "at": "q = (1/11, 1/11, 0)", "equivalent_wavevectors": 6, "frequency_cm-1": 34, "speed_km_per_s": 2.9, "lifetime_ps": 13, "percent_of_heat": 1.1}], "heat_capacity_weighted_anharmonic_linewidth_percent_of_frequency": 3.2, "cubic_forces_at_classical_thermal_displacements_percent_of_harmonic": 22, "four_phonon_percent_of_heat_carrying_phonons_scattering": 13, "tunnelling_percent_of_conductivity": 10}, "structure": {"cell": {"a": 5.085, "c": 5.664}, "sites": [["Ba", "1a", 0, 0, 0], ["Co", "1d", "1/3", "2/3", 0.5], ["Os", "1f", "2/3", "1/3", 0.5], ["O", "6l", -0.0006, 0.3942, 0.6864]], "relaxed_in": "r²SCAN+U (U = 2.3 eV on Co)", "starting_structure": "a calculated one from the Alexandria database"}, "ground_state": {"method": "r²SCAN+U", "program": "dft", "energy_above_hull_meV_per_atom": 27, "magnetic_order": "antiferromagnetic"}, "notes_on_the_results": {"notes": ["The forces are those of the antiferromagnetic state that was calculated, at 0 K. Its spins or orbitals then have less symmetry than the crystal, so the fit averages the force constants over their domains, and misses the harmonic forces by 1.6%. Heat that the spins carry is left out, and so is their scattering of phonons. That scattering would lower the lattice's part, above all where the spins are disordered. In our test at 300 K, MnF₂, MnO and MnTe, and NiO and Fe₂O₃ with a U, came out at 0.7 to 1.4 times their measured conductivities, but Cr₂O₃ at 3.4 times.", "The conductivity would be 15% higher without four-phonon scattering, and 1% lower in the relaxation-time approximation.", "Our own correction for the longest sound waves, which phono3py's mesh samples poorly, gives 8% of the conductivity.", "The grains' walls are taken to scatter every phonon. The conductivity in grains includes 0.28 W/(m K) of tunnelling, which was calculated again with the walls' scattering added to the modes' widths. The values by axis within one grain include tunnelling.", "Tunnelling isn't calculated again for the mean values without four-phonon scattering and with one isotope of each element, but is held at 0.28 W/(m K).", "By the fitted force constants, the lowest optical mode at Γ is 87 cm⁻¹, moving the atoms mostly perpendicular to c, with 71% of its kinetic energy on Ba and 16% on Os; and the lowest mode of the waves that double the cell, at L, is 30 cm⁻¹, moving the atoms mostly perpendicular to c, with 40% of its kinetic energy on Ba, 29% on Os and 22% on O. Under 40 cm⁻¹ the fit can be off by tens of cm⁻¹, and can hide a weak instability. A mode can be low because its atoms are heavy, so these shares needn't show which atom is held most loosely.", "A separate calculation of its harmonic spectrum, by frozen waves, found no imaginary mode at its own wavevectors.", "The remaining notes are on the crystal's structure and ground state.", "The crystal has moments on Os, which has no U, and in our tests on such compounds the gap in r²SCAN+U was typically a third of HSE06's."]}, "run_times": {"this_property": ["Drawing of randomly displaced supercells: 2 s on 4 vCPUs (AMD EPYC).", "r²SCAN+U single point, 82 runs (spin-polarised): from 35 s (72 atoms, 2×2×2 k-mesh) to 11 min (90 atoms, 18 k-points) on 16 vCPUs, summing to 4.4 h.", "PBEsol+U single point, 4 runs (18 atoms, spin-polarised): from 14 s (24 k-points, light settings) to 22 s (36 k-points) on 4 vCPUs (Intel Xeon), summing to 70 s.", "PBEsol+U single point, 2 runs (18 atoms, spin-polarised): 22 s (192 k-points) and 25 s (144 k-points) on 16 vCPUs (Intel Xeon).", "PBEsol+U search for the lowest filling of the orbitals, 2 runs (18 atoms, 12 k-points, spin-polarised, light settings): 12 to 23 s each on 4 vCPUs (Intel Xeon).", "PBEsol+U relaxation (18 atoms, 80 k-points, spin-polarised, 5 steps): 29 s on 16 vCPUs (Intel Xeon).", "PBEsol+U single point with band energies, 3 runs (18 atoms, 144 k-points, spin-polarised): from 35 s (bands at 33 k-points) to 51 s (bands at 15 k-points) on 16 vCPUs (Intel Xeon), summing to 2.0 min.", "PBEsol+U DFPT permittivity and Born charges with their ground state (18 atoms, 96 k-points, further k-points of its own for the field's response, spin-polarised): 75 s on 16 vCPUs (Intel Xeon).", "phono3py and FourPhonon, phonon Boltzmann transport with three-phonon scattering and randomly sampled four-phonon processes, after a fit of force constants to given forces (9 atoms, 1,089 three-phonon q-points): 4.7 min on 16 vCPUs (AMD EPYC).", "Together these used 74 vCPU-hours."]}}